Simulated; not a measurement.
{"formula": "Y3RuAl3Ge2", "space_group": "P-62m", "property": "optical response and colour of a metal", "method": {"name": "r²SCAN", "program": "dft", "known_error": "In our tests on 21 metals, its reflectance near 633 nm missed the measured one by 4 percentage points in the median, but by 19 to 28 in copper, TiN and AuAl₂, and in an earlier test by 38 in VN."}, "notes": ["The spectrum is that of independent particles, without local fields or spin–orbit coupling. The free electrons' damping isn't calculated, but taken as 0.1 eV. The transitions between bands are smeared by 0.1 eV, and their lifetimes, which would smooth peaks and dips, are left out.", "A reflectance is a flat surface's at normal incidence, and the colour is that of its mirror reflection in daylight. They and ε are means over polarisations. The film is free-standing and has that mean ε, and the sunlight is AM1.5G. The sphere is far smaller than the wavelength, and a value for a range is a mean over photon energy.", "The lowest plasmon is taken as the first energy at which ε₁ rises through zero with an ε₂ under 2, or under 5 if that zero is sharp. The strongest peak of energy loss can lie far higher. Over 8 eV ε₁ often grazes zero, so the plasmon can be many eV wide, and another zero could have counted. Its energy hasn't been tested against measurement."], "values": {"unscreened_plasma_energy_of_free_electrons_eV": 1.7, "least_unscreened_plasma_energy_over_polarisations_eV": 1.44, "polarisation_of_plasmon_and_onset": "along c", "lowest_plasmon_eV": 15.37, "interband_onset_eV": null, "reflectance_percent": {"450 nm": 52, "550 nm": 46, "633 nm": 48, "650 nm": 47}, "permittivity_at_633_nm": {"ε1": 12, "ε2": 18}, "interband_ε2": {"0.5 eV": 12, "0.75 eV": 16, "1 eV": 18, "1.25 eV": 19, "1.5 eV": 20, "2 eV": 18, "3 eV": 20, "5 eV": 9.9}, "colour_CIELAB": {"L*": 74, "a*": 3, "b*": -4, "C*": 5}, "sunlight_absorbed_by_an_opaque_piece_percent": 52, "daylight_through_a_10_nm_film_percent": 24, "width_of_hyperbolic_range_eV": 0.0, "absorption_of_a_small_sphere_in_water_um2_per_um3": {"400 to 700 nm": 9.2, "700 to 1350 nm": 3.5}, "mean_interband_ε2_from_800_to_2500_nm": 18}, "structure": {"cell": {"a": 6.967, "c": 4.237}, "sites": [["Y", "3f", 0.417, 0, 0], ["Ru", "1a", 0, 0, 0], ["Al", "3g", 0.7749, 0, 0.5], ["Ge", "2d", "1/3", "2/3", 0.5]], "relaxed_in": "r²SCAN", "starting_structure": "a calculated one from the Alexandria database"}, "ground_state": {"method": "r²SCAN", "program": "dft", "energy_above_hull_meV_per_atom": 0, "magnetic_order": "none"}, "notes_on_the_results": {"notes": ["The free electrons' plasma energy is 1.70 eV (1.4 across c and 2.1 along c). The plasmon is given for light polarised along c, where the crystal conducts best. That polarisation's ε₁ first rises through zero at 0.41 eV, but with an ε₂ of 22 that is too damped to count as a plasmon. The lowest zero that is sharp, or has little loss, is the plasmon at 15.37 eV.", "Up to 8 eV, the mean ε₂ of the transitions between bands has local peaks of 20 at 1.5 eV and 23 at 2.8 eV. For light polarised along c, the ε₂ of the transitions between bands is already over 1 at 0.3 eV, the lowest energy that is looked at, so no onset is given. A clear window, in which it stays under 1 just above the plasmon, is looked for only where the plasmon lies under 5 eV.", "The absorption of a small sphere of it in water has no strong, clear peak between 0.5 and 5 eV, but rises to 54 μm² per μm³ by 5 eV. The sphere's plasmon needs ε₁ near −3.5 and a small ε₂.", "From 4.54 eV to 4.96 eV, ε₁ is negative for one polarisation and positive for another, and that is the widest of several such stretches. But to count as hyperbolic it has to be larger in size than ε₂ in both, and no such range is 0.05 eV wide. Within that stretch it comes nearest at 4.68 eV, where ε is −4.2 + 10i across c and 1.7 + 9.5i along c."]}, "run_times": {"this_property": ["r²SCAN single point with independent-particle optics (9 atoms, 490 k-points, 116 bands, k·p interpolation between the k-points): 66 s on 4 vCPUs (AMD EPYC)."]}}